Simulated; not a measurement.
{"formula": "CuNiTe3", "space_group": "Cmc2_1", "property": "orbital make-up of the electronic states", "method": {"name": "r²SCAN, with Löwdin's projections of the states", "program": "our DFT code", "known_error": "In our tests on 61 crystals, our DFT code and VASP agreed within 0.05 eV on a centre and 1 point on a share nine times in ten, but another choice of orbitals often changes a share by 10 to 60% of itself, and typically moves a centre by 0.1 eV, or by 0.3 for an early metal's d and 0.7 for a metal's p."}, "notes": ["Our DFT code projects the states on free atoms' orbitals, made orthogonal by Löwdin's method, and our own script averages over energy, so counts and shares are approximate.", "A shell's centre is the mean energy of the middle 80% of its filled states, over all its element's atoms, and its marks are the means around their 10% and 90% points. Its count includes its share of the bonds, so a formally empty shell has one too.", "Energies are from the Fermi level, and states are counted down to −12 eV, or −17 for Te 5s and Te 5p. A shell may have gaps between its marks, so its centre is a mean and needn't be a level. Weight in a distant band can pull a mark far out, and the centre too.", "Densities of states are of both spins, and are converged to about 5%, except beside narrow peaks and in dips. Those at the Fermi level are averaged over about 0.1 eV, so beside a steep edge they take in its tail.", "The rest of the states lies in shells that aren't named, such as most elements' outer s, or in no orbital, as between the atoms. Most metals' empty p shells aren't projected on, so their neighbours' counts and shares take in part of that weight.", "These states are calculated without spin–orbit coupling, which would split Te 5p."], "caution": "The crystal's structure or ground state is in some doubt; see the notes after the results.", "values": {"filled_shells": {"Cu 3d": {"electrons_per_atom": 9.7, "centre_eV": -3.1, "lower_mark_eV": -4.2, "upper_mark_eV": -2.0}, "Ni 3d": {"electrons_per_atom": 8.8, "centre_eV": -2.48, "lower_mark_eV": -4.0, "upper_mark_eV": -1.2}, "Te 5s": {"electrons_per_atom": 1.9, "centre_eV": -11.94, "lower_mark_eV": -13.4, "upper_mark_eV": -7.3}, "Te 5p": {"electrons_per_atom": 4.3, "centre_eV": -3.78, "lower_mark_eV": -6.3, "upper_mark_eV": -1.0}}, "states_at_the_fermi_level_per_eV_per_atom": 0.48, "mean_states_per_eV_per_atom_in_ranges_from_the_fermi_level": {"−1.5 to 0 eV": 0.51, "−0.3 to 0 eV": 0.48, "0 to 0.3 eV": 0.54, "0 to 1.5 eV": 0.58}, "shares_at_the_fermi_level_percent": {"Te 5p": 60, "Ni 3d": 25, "Cu 3d": 7, "Te 5s": 3, "the rest": 5}, "states_at_the_fermi_level_per_eV_per_atom_of_its_element": {"Cu 3d": 0.17, "Ni 3d": 0.6, "Te 5s": 0.025, "Te 5p": 0.48}}, "structure": {"cell": {"a": 3.972, "b": 20.636, "c": 5.431}, "sites": [["Cu", "4a", 0, 0.0152, 0], ["Ni", "4a", 0, 0.3264, 0.0134], ["Te", "4a", 0, 0.131, 0.7851], ["Te", "4a", 0, 0.2123, 0.226], ["Te", "4a", 0, 0.4428, 0.8081]], "relaxed_in": "r²SCAN", "starting_structure": "a calculated one from the Alexandria database"}, "ground_state": {"method": "r²SCAN", "program": "our DFT code", "energy_above_hull_meV_per_atom": 69, "magnetic_order": "antiferromagnetic"}, "notes_on_the_results": {"notes": ["Within 1.5 eV of the Fermi level the density of states, per eV and atom and averaged over about 0.1 eV, is highest (0.70) at +0.50 eV. Within 1.5 eV of the Fermi level it is lowest (0.42) at −0.45 eV.", "The remaining notes are on the crystal's structure and ground state.", "Only some starts reach its moments, and DFT often gives such a metal moments that the real one lacks, so this one's may not be real.", "In its magnetic order, a distortion shifts atoms by up to 0.02 Å, which is averaged out in the structure that is given."]}, "run_times": {"this_property": ["Our DFT code, r²SCAN single point with density of states (20 atoms, 140 k-points, 756-point k-mesh for the density of states, spin-polarised): 8.7 min on 16 vCPUs (AMD EPYC)."]}}